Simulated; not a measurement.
{"formula": "Hg2GeO4", "space_group": "Fddd", "property": "point defect", "of": {"defect": "interstitial O"}, "method": {"name": "HSE06 supercell at one k-point, with the atoms held where r²SCAN+rVV10 left them after a search in PBEsol, and corrected for its size", "program": "VASP 6.6.1, with our DFT code for the band gap and the permittivities, and pydefect 0.10.1 for the correction"}, "notes": ["Charges from +2 to −2 were calculated, in a supercell of 56 atoms whose images lie 10.2 Å apart. There, at one mean-value k-point, away from Γ, VASP relaxed 18 defect structures with PBEsol, and then, with r²SCAN+rVV10, the best at each charge that the defect held. A relaxation stops, often at its first step in the second functional, once it is predicted to gain under 4 meV more in the first or 8 meV in the second, and that gain is counted. One that runs out of steps may have up to 50 meV left. The size correction (after Kumagai and Oba) uses a static permittivity of 8.8 to 14.6 by axis.", "VASP then ran HSE06 on six of the defect's structures and on the perfect cell, with the atoms held. Those are the states that were stable in r²SCAN or might become so, and the hybrid hasn't tested any other charge. The valence-band top is the perfect cell's highest level, moved by r²SCAN's step from its k-point to the true top, and the gap of 2.3 eV is HSE06's by our DFT code. These values leave out spin–orbit coupling, which hardly changes the ground state's gap.", "Each charge's spin was chosen at a k-point that splits degenerate levels, and in PBEsol unless another came close there, so a higher one may be the true one. Only its likeliest places were calculated, so a lower one may have been missed. Only the nearest neighbours are listed, so longer bonds may be left out.", "The remaining notes are on the crystal's structure and ground state.", "The gap in r²SCAN+rVV10 is typically 20 to 30% too narrow, by our tests."], "caution": "Some of these results are doubtful; see the notes after them.", "values": {"host_band_gap_eV": 2.29, "stable_charges": [1, 0, -2], "transition_levels": [{"charges": "+1/0", "above_valence_band_eV": 0.76, "below_conduction_band_eV": 1.53}, {"charges": "0/-2", "above_valence_band_eV": 2.09, "below_conduction_band_eV": 0.2}]}, "structure": {"origin_choice": 2, "cell": {"a": 6.639, "b": 10.483, "c": 11.529}, "sites": [["Hg", "16f", 0.125, 0.4512, 0.125], ["Ge", "8a", 0.125, 0.125, 0.125], ["O", "32h", 0.0187, 0.268, 0.4584]], "relaxed_in": "r²SCAN+rVV10", "starting_structure": "a measured one from the Crystallography Open Database"}, "ground_state": {"method": "r²SCAN+rVV10", "program": "our DFT code", "energy_above_hull_meV_per_atom": 18, "magnetic_order": "none"}, "notes_on_the_results": {"notes": ["As the Fermi level rises through the gap, the defect's charge goes from +1 to 0, then −2. (+1/0) lies 0.76 eV above the valence-band top and 1.53 eV below the conduction-band bottom. (0/−2) lies 2.09 eV above the valence-band top and 0.20 eV below the conduction-band bottom. It takes more than one electron at once (negative U), and there the charge −1 lies 0.29 eV higher.", "Counting from the valence-band top, the study from r²SCAN+rVV10's energies, in the same gap, has (+2/+1) at 0.36 eV; (+1/0) at 0.84 eV; (0/−2) at 1.85 eV.", "At a charge of −2, it has 2 Ge at 1.90 to 2.01 Å and 1 Hg at 2.38 Å, and 3 O atoms have moved 0.7 to 0.8 Å away from it. At a charge of 0, it has 1 O at 1.49 Å and 1 Ge at 1.80 Å. At a charge of +1, with one unpaired electron and 50% of the atoms' spin on one O, it has 1 O at 1.37 Å.", "At a charge of +2, HSE06 leaves a force of 1.5 eV/Å, net of any in the perfect cell, on an atom of a localised state that misses being stable by 0.21 eV, so that state might gain up to some tenths of an eV by relaxing.", "That near the conduction-band bottom, and at so high a charge, (0/−2) may not lie in the gap at all, given the error of the correction for the cell's size.", "The remaining notes are on the crystal's structure and ground state.", "Learned potentials relaxed some other structures of this formula and put them higher, and DFT didn't calculate them, so one may still be lower."], "on_the_method": {"known_error": "This sort of defect wasn't checked systematically, but donors' levels deeper than 0.1 eV were 0.3 eV from measured ones on average, and anion vacancies' 0.5 eV."}}, "run_times": {"this_property": ["Our DFT code, r²SCAN single point, 2 runs (14 atoms): 8 s (45 k-points) and 15 s (6×6×6 k-mesh) on 4 vCPUs (AMD EPYC).", "Our DFT code, r²SCAN single point with band energies, 3 runs (14 atoms): from 8 s (45 k-points, bands at 12 k-points) to 14 s (45 k-points, bands at 58 k-points) on 4 vCPUs (AMD EPYC), summing to 33 s.", "Our DFT code, HSE06 single point with band energies (14 atoms, 105 k-points, bands at 3 k-points): 2.0 min on 16 vCPUs (AMD EPYC).", "Our DFT code, r²SCAN DFPT Γ-point phonons, permittivity and Born charges with their ground state (14 atoms, 5×5×5 k-mesh, further k-points of its own for the field's response): 86 s on 16 vCPUs (AMD EPYC).", "pydefect, finite-size charge corrections, 27 runs: 1 to 4 s each on 4 vCPUs, summing to 53 s.", "Its runs, timed or not, include those on the perfect crystal, and the semilocal search for the defect's structures."]}}